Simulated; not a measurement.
{"material": "amorphous SiO₂/largely crystalline HfO₂ with an oxide layer of 75% Rb and 25% Ti", "family": "dipole layers between amorphous silica and largely crystalline hafnia", "design": {"dopant": "Ti", "codopant": "Rb", "share": 75}, "added_cations_1e14_per_cm2": {"Rb": 5.44, "Ti": 1.81}, "method": "Learned potentials made this structure. NEP89 quenched the two films, and PET-MAD relaxed them, and then, with every mass set to 25 u, melted the middle of the stack at 5000 K, held it at 3200 K for 4.5 ps, cooled it to 1400 K in 9 ps and then to 100 K, and relaxed it. r²SCAN at 500 eV (PAW, Γ point, dipole correction) then relaxed it for up to 12 steps, towards 0.12 eV/Å. Atoms tagged 0 stayed where the potentials put them, and those tagged 2 moved as one body. The undoped stacks' and crystalline oxides' values were calculated beforehand in the DFT code, with the same PAW files. A threshold shift is the vacuum step of a blank, which is the same stack with a layer of HfO₂, less this stack's.", "check_against_measurements": "This method missed its check: for six elements, differences between mean shifts were 0.32 V off, where 0.25 was allowed and predicting no change gives 0.44. That supports a large change's direction, and not its size. The other quantities are unchecked. No measured shift was compared for Rb. Measured with Ti alone, in other stacks: about +0.25 V for 1 nm of its oxide (Maeng et al., Applied Physics Letters 96, 082905, 2010).", "limits": "There is no silicon channel, gate metal or fixed charge, and the layer was put at the interface by hand. The potentials have no explicit long-range electrostatics. PET-MAD's energies favour large dipoles more than r²SCAN's do, so it probably exaggerates differences between layers. The slab's free faces can set its gap. The melt's height is fixed by an assumed volume for each oxide, which the added thickness mostly repeats.", "note": "This is one small glass. Its step scatters from glass to glass by 0.6 to 1.2 V, depending on the layer, so only the mean of many is a prediction. A state's shares are as the DFT code divides it among the atoms, and another division would give other shares.", "zero_of_the_shifts": "The blank only adds HfO₂ to HfO₂, which should shift nothing, yet its vacuum step lies 0.26 ± 0.05 V from that of the stack with no layer, for an unknown cause. So the zero of these shifts is unsure by about that much, and those from the blank were mostly more negative than the measured ones.", "threshold_shift_of_all_cells_V": {"mean": -1.564, "standard_error": 0.106, "cells": 126, "mean_from_the_stack_with_no_layer": -1.302}, "r2SCAN": {"vacuum_step_hafnia_less_silica_eV": 0.408, "slab_gap_eV": 3.268, "highest_filled_state_shares": {"O": 0.95, "Si": 0.0, "Hf": 0.05, "Rb": 0.0, "Ti": 0.0}, "lowest_empty_state_shares": {"O": 0.2, "Si": 0.0, "Hf": 0.04, "Rb": 0.0, "Ti": 0.76}, "threshold_shift_V": -2.098, "largest_force_left_eV_per_angstrom": 0.21, "dopants": {"Rb": {"effective_coordination_number": 5.99, "oxygen_bond_angstrom": 2.918, "share_of_its_oxygens_on_Si": 0.67, "share_of_its_oxygens_on_Hf": 0.33}, "Ti": {"effective_coordination_number": 4.35, "oxygen_bond_angstrom": 1.879, "share_of_its_oxygens_on_Si": 0.22, "share_of_its_oxygens_on_Hf": 0.78}}, "Si_O_Si_bridges": 45, "oxygens_on_one_Si": 6, "O_O_bonds": 0}, "structure_from_the_learned_potentials": {"cell_angstrom": [10.5, 10.5, 29.0], "elements": "O O O O O O O O O Si O O Si Si O Si Si Si O O O O O O O Si O O O O O Si O O O O O O O O O O Si Si Si O Si O O O Si O O O Si Si O O Si Si Si O Si O Si Si O O Si O Si Si O Hf O O O O O O O Hf Hf O O O Hf Hf O Hf O O O Hf Hf O Hf O O O Hf O O O O O O Hf O O O O Hf O O Hf O Hf Hf O O O O Hf O Hf O O O O O Hf O Hf Hf O Hf Hf O Hf O Hf O O Rb Rb Rb O Ti Rb O Rb O O O Ti O Rb O", "tags": "100100010010101110101101110110001101111000110010000000101110111110110000222121121221112121122211111112121211212221111122122112111222221221222122111111111111111", "positions_angstrom": [[2.474, 2.552, 10.248], [7.977, 2.748, 6.861], [0.426, 9.484, 7.444], [6.459, 7.034, 13.564], [2.584, 2.646, 5.734], [4.185, 0.449, 6.195], [9.515, 9.741, 5.257], [1.49, 5.831, 9.769], [2.039, 4.202, 7.76], [7.746, 1.691, 8.057], [0.992, 1.413, 12.718], [6.371, 1.012, 7.6], [2.547, 1.118, 9.471], [0.568, 9.525, 5.817], [5.346, 2.438, 14.952], [5.303, 5.031, 9.734], [1.634, 5.952, 11.363], [9.56, 9.828, 8.231], [6.406, 10.284, 10.304], [1.297, 8.131, 5.32], [8.718, 6.11, 10.047], [4.008, 0.509, 9.69], [8.597, 4.931, 5.62], [8.75, 7.957, 11.871], [7.629, 2.046, 9.638], [3.385, 3.355, 11.338], [0.085, 3.268, 6.232], [8.026, 5.428, 12.426], [5.81, 5.98, 11.008], [8.351, 9.051, 7.476], [9.152, 0.88, 8.061], [5.559, 10.349, 6.853], [5.6, 4.571, 13.293], [0.087, 5.973, 11.954], [2.138, 6.81, 7.496], [1.438, 0.257, 10.282], [9.652, 9.191, 9.7], [6.75, 1.911, 12.134], [2.449, 4.632, 11.802], [9.245, 4.48, 8.204], [2.243, 1.184, 7.886], [7.773, 6.522, 7.571], [9.032, 6.387, 11.589], [3.496, 8.448, 12.164], [9.147, 3.828, 6.696], [1.614, 5.299, 5.437], [4.595, 3.418, 13.972], [8.038, 7.598, 5.234], [1.598, 0.23, 5.484], [6.657, 4.666, 8.831], [1.607, 3.85, 6.242], [4.051, 5.562, 8.754], [10.165, 6.702, 6.6], [6.602, 9.758, 5.713], [7.236, 1.07, 10.936], [1.216, 6.734, 6.161], [2.766, 9.884, 12.426], [2.37, 7.295, 11.828], [5.012, 9.742, 9.694], [2.69, 1.112, 6.317], [6.387, 5.759, 12.56], [0.25, 9.424, 12.157], [9.394, 9.344, 11.278], [4.419, 8.644, 10.791], [1.38, 0.116, 11.944], [8.066, 5.465, 8.751], [4.691, 3.739, 10.455], [8.581, 0.216, 11.502], [8.619, 6.443, 6.198], [5.19, 9.317, 8.085], [2.451, 5.576, 8.508], [8.099, 9.102, 5.864], [5.544, 3.965, 21.948], [4.074, 7.465, 23.336], [2.778, 2.218, 23.711], [4.215, 5.739, 19.874], [5.221, 9.215, 23.761], [6.879, 7.441, 18.123], [9.74, 0.402, 18.002], [8.073, 3.966, 21.758], [6.574, 3.744, 18.146], [6.66, 5.715, 22.239], [1.41, 2.218, 22.236], [9.393, 2.216, 19.807], [6.885, 5.668, 19.98], [9.385, 5.696, 19.787], [1.411, 9.217, 22.233], [0.361, 5.826, 18.343], [10.472, 2.215, 23.762], [3.113, 0.515, 19.589], [4.063, 8.062, 13.629], [2.779, 9.22, 23.708], [2.777, 5.721, 23.71], [4.074, 0.465, 23.338], [8.249, 3.966, 19.526], [4.264, 2.358, 19.683], [3.061, 4.063, 19.664], [4.544, 0.559, 18.032], [1.237, 2.46, 16.412], [1.638, 7.581, 18.174], [5.629, 9.19, 18.267], [2.824, 7.467, 21.751], [1.682, 9.231, 20.152], [5.219, 5.714, 23.761], [3.345, 4.184, 14.694], [8.028, 5.718, 23.715], [6.88, 2.119, 20.105], [2.331, 4.125, 16.396], [0.294, 3.968, 21.949], [4.2, 9.268, 19.798], [0.295, 7.467, 21.948], [10.472, 9.217, 23.761], [9.325, 7.466, 23.341], [1.693, 2.147, 20.053], [9.434, 9.209, 19.963], [5.501, 5.797, 18.248], [9.525, 3.935, 17.927], [0.391, 9.217, 18.583], [4.073, 3.964, 23.339], [8.074, 0.467, 21.757], [6.899, 9.236, 19.998], [8.03, 2.219, 23.716], [8.075, 7.466, 21.757], [0.418, 2.176, 18.349], [1.656, 5.814, 20.074], [6.661, 2.217, 22.241], [3.908, 4.377, 17.726], [1.508, 4.007, 18.406], [5.492, 6.059, 16.104], [2.824, 0.467, 21.752], [5.546, 0.467, 21.949], [9.326, 0.465, 23.34], [0.295, 0.467, 21.945], [1.409, 5.718, 22.235], [3.048, 7.511, 19.633], [5.22, 2.216, 23.766], [6.662, 9.216, 22.238], [8.336, 0.446, 19.608], [5.548, 7.466, 21.948], [9.324, 3.966, 23.343], [8.03, 9.219, 23.714], [8.245, 7.44, 19.588], [2.821, 3.967, 21.754], [10.471, 5.717, 23.763], [6.286, 0.094, 13.934], [3.231, 0.547, 15.538], [10.142, 2.966, 10.773], [4.367, 7.52, 18.066], [5.803, 2.035, 18.585], [9.824, 1.476, 14.75], [1.735, 0.338, 18.137], [7.558, 4.248, 15.564], [1.001, 5.552, 16.368], [6.969, 0.577, 18.092], [3.876, 2.635, 12.675], [5.329, 7.452, 15.024], [9.663, 7.56, 18.021], [0.633, 7.406, 14.523], [5.614, 8.891, 16.04]]}, "structure_after_r2SCAN": {"cell_angstrom": [10.5, 10.5, 29.0], "elements": "O O O O O O O O O Si O O Si Si O Si Si Si O O O O O O O Si O O O O O Si O O O O O O O O O O Si Si Si O Si O O O Si O O O Si Si O O Si Si Si O Si O Si Si O O Si O Si Si O Hf O O O O O O O Hf Hf O O O Hf Hf O Hf O O O Hf Hf O Hf O O O Hf O O O O O O Hf O O O O Hf O O Hf O Hf Hf O O O O Hf O Hf O O O O O Hf O Hf Hf O Hf Hf O Hf O Hf O O Rb Rb Rb O Ti Rb O Rb O O O Ti O Rb O", "tags": "100100010010101110101101110110001101111000110010000000101110111110110000222121121221112121122211111112121211212221111122122112111222221221222122111111111111111", "positions_angstrom": [[2.474, 2.612, 10.246], [7.977, 2.748, 6.861], [0.426, 9.484, 7.444], [6.4, 7.277, 13.314], [2.584, 2.646, 5.734], [4.185, 0.449, 6.195], [9.515, 9.741, 5.257], [1.376, 5.761, 9.688], [2.039, 4.202, 7.76], [7.746, 1.691, 8.057], [0.941, 1.426, 12.74], [6.371, 1.012, 7.6], [2.515, 1.179, 9.47], [0.568, 9.525, 5.817], [4.941, 2.894, 15.115], [5.304, 5.039, 9.706], [1.539, 5.987, 11.272], [9.56, 9.828, 8.231], [6.331, 10.37, 10.361], [1.297, 8.131, 5.32], [8.704, 6.115, 10.043], [3.97, 0.551, 9.684], [8.597, 4.931, 5.62], [8.735, 7.957, 11.839], [7.614, 2.068, 9.628], [3.388, 3.446, 11.309], [0.085, 3.268, 6.232], [7.898, 5.463, 12.386], [5.76, 6.072, 10.9], [8.351, 9.051, 7.476], [9.152, 0.88, 8.061], [5.559, 10.349, 6.853], [5.38, 4.807, 13.207], [0.028, 5.917, 11.925], [2.138, 6.81, 7.496], [1.341, 0.369, 10.237], [9.674, 9.138, 9.67], [6.958, 1.961, 12.189], [2.516, 4.777, 11.692], [9.245, 4.48, 8.204], [2.243, 1.184, 7.886], [7.773, 6.522, 7.571], [8.982, 6.382, 11.602], [3.358, 8.474, 11.934], [9.147, 3.828, 6.696], [1.614, 5.299, 5.437], [4.294, 3.799, 13.991], [8.038, 7.598, 5.234], [1.598, 0.23, 5.484], [6.657, 4.666, 8.831], [1.607, 3.85, 6.242], [4.051, 5.562, 8.754], [10.165, 6.702, 6.6], [6.602, 9.758, 5.713], [7.278, 1.097, 10.943], [1.216, 6.734, 6.161], [2.743, 9.957, 12.266], [2.166, 7.442, 11.516], [4.989, 9.798, 9.667], [2.69, 1.112, 6.317], [6.279, 5.915, 12.465], [0.231, 9.451, 12.128], [9.391, 9.314, 11.242], [4.364, 8.649, 10.648], [1.308, 0.171, 11.891], [8.066, 5.465, 8.751], [4.731, 3.735, 10.444], [8.611, 0.21, 11.391], [8.619, 6.443, 6.198], [5.19, 9.317, 8.085], [2.451, 5.576, 8.508], [8.099, 9.102, 5.864], [4.857, 4.347, 21.383], [3.388, 7.848, 22.77], [2.092, 2.601, 23.145], [3.546, 6.129, 19.362], [4.534, 9.598, 23.196], [6.226, 7.799, 17.636], [9.055, 0.784, 17.442], [7.387, 4.349, 21.193], [5.959, 4.174, 17.636], [5.974, 6.098, 21.674], [0.723, 2.601, 21.67], [8.718, 2.584, 19.272], [6.218, 6.044, 19.475], [8.712, 6.084, 19.275], [0.724, 9.6, 21.668], [-0.33, 6.189, 17.827], [9.785, 2.598, 23.197], [2.446, 0.884, 19.032], [3.858, 7.952, 13.359], [2.093, 9.602, 23.143], [2.091, 6.104, 23.144], [3.387, 0.848, 22.773], [7.563, 4.344, 19.026], [3.593, 2.734, 19.05], [2.417, 4.439, 19.114], [3.872, 0.894, 17.466], [0.456, 2.847, 15.851], [0.985, 7.994, 17.569], [4.978, 9.556, 17.741], [2.137, 7.85, 21.186], [1.011, 9.61, 19.584], [4.532, 6.097, 23.196], [2.901, 4.529, 14.371], [7.342, 6.1, 23.15], [6.182, 2.492, 19.508], [1.603, 4.47, 15.903], [-0.393, 4.35, 21.384], [3.522, 9.626, 19.236], [-0.392, 7.85, 21.383], [9.786, 9.599, 23.196], [8.638, 7.849, 22.776], [1.026, 2.509, 19.495], [8.757, 9.611, 19.422], [4.882, 6.136, 17.77], [8.9, 4.338, 17.463], [-0.295, 9.604, 18.046], [3.386, 4.347, 22.774], [7.388, 0.849, 21.191], [6.227, 9.646, 19.44], [7.344, 2.601, 23.151], [7.389, 7.848, 21.192], [-0.271, 2.552, 17.831], [0.976, 6.207, 19.489], [5.975, 2.6, 21.676], [3.228, 4.803, 17.199], [0.858, 4.359, 17.861], [5.139, 6.266, 15.673], [2.137, 0.85, 21.187], [4.859, 0.85, 21.384], [8.64, 0.848, 22.774], [-0.391, 0.849, 21.38], [0.723, 6.101, 21.67], [2.383, 7.885, 19.051], [4.534, 2.598, 23.2], [5.975, 9.599, 21.673], [7.638, 0.839, 19.052], [4.861, 7.848, 21.382], [8.637, 4.349, 22.777], [7.343, 9.602, 23.148], [7.6, 7.829, 19.068], [2.135, 4.35, 21.189], [9.785, 6.1, 23.198], [5.304, 0.574, 13.608], [2.452, 1.109, 15.124], [10.109, 3.046, 10.878], [3.709, 7.87, 17.464], [5.13, 2.419, 17.915], [9.095, 1.253, 14.349], [1.068, 0.714, 17.567], [7.448, 4.456, 15.244], [0.316, 5.909, 15.82], [6.3, 0.976, 17.5], [3.818, 2.774, 12.697], [5.194, 7.711, 14.706], [9.006, 7.929, 17.509], [1.343, 8.075, 14.758], [5.218, 9.261, 15.601]]}, "run_times": ["melt and quench of 2 cells with the learned potential PET-MAD, 64 runs (159 atoms): 2,963 to 5,869 s each on 4 vCPUs (AMD EPYC, Intel Xeon).", "r²SCAN relaxation, 126 runs (159 atoms): 98 to 1,283 s each on 16 vCPUs (AMD EPYC, Intel Xeon).", "HSE06 single point, 4 runs (159 atoms): 597 to 708 s each on 16 vCPUs (AMD EPYC)."]}